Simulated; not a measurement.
{"formula": "W3Mo5", "space_group": "Im-3m", "property": "Bader charges", "method": {"name": "r²SCAN, with Bader's analysis of the density", "program": "our DFT code", "known_error": "In our tests on over 100 crystals, our DFT code's and VASP's mean charges of an element differed by 0.01 e in the median, and by about 0.3 e at most, in perchlorates, where our DFT code's match a calculation with all the electrons."}, "notes": ["Sites are numbered by element in the order of the structure's list, and are given only where an element's atoms differ by 0.05 e or more.", "A Bader charge is not an oxidation state: in a salt it's usually smaller, and in an alloy it also counts how the atoms share the space.", "Our own script averages the atoms' charges, and gives any maximum of the density on a bond between two like atoms of a non-metal or metalloid to those atoms.", "Electrons between the atoms, as in an electride, count as an atom's unless the density has a maximum there.", "The values leave out spin–orbit coupling."], "values": {"mean_charges_e": {"W": -0.1, "Mo": 0.06}, "charges_of_unlike_sites_e": {"Mo1": 0.12, "Mo2": 0.05}, "mean_basin_volumes_Å3": {"W": 16.7, "Mo": 15.2}}, "structure": {"cell": {"a": 6.315}, "sites": [["W", "6b", 0, 0.5, 0.5], ["Mo", "2a", 0, 0, 0], ["Mo", "8c", 0.25, 0.25, 0.25]], "relaxed_in": "r²SCAN", "starting_structure": "a calculated one from the Alexandria database"}, "ground_state": {"method": "r²SCAN", "program": "our DFT code", "energy_above_hull_meV_per_atom": 6, "magnetic_order": "none"}, "run_times": {"this_property": ["Our DFT code, r²SCAN single point with Bader charges (8 atoms, 9×9×9 k-mesh): 47 s on 4 vCPUs (Intel Xeon)."]}}